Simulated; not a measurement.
{"formula": "C19H16N2", "space_group": "P-1", "property": "orbital make-up of the electronic states", "method": {"name": "r²SCAN+rVV10, with Löwdin's projections of the states", "program": "our DFT code", "known_error": "In our tests on 61 crystals, our DFT code and VASP agreed within 0.05 eV on a centre and 1 point on a share nine times in ten, but another choice of orbitals often changes a share by 10 to 60% of itself, and typically moves a centre by 0.1 eV, or by 0.3 for an early metal's d and 0.7 for a metal's p."}, "notes": ["Our DFT code projects the states on free atoms' orbitals, made orthogonal by Löwdin's method, and our own script averages over energy, so counts and shares are approximate.", "A shell's centre is the mean energy of the middle 80% of its filled states, over all its element's atoms, and its marks are the means around their 10% and 90% points. Its count includes its share of the bonds, so a formally empty shell has one too.", "Energies are from the valence-band top, and states are counted down to −12 eV. A shell may have gaps between its marks, so its centre is a mean and needn't be a level. Weight in a distant band can pull a mark far out, and the centre too.", "The shares of the highest filled and the lowest empty state are means over any states that are degenerate with them. Those within 0.3 eV can differ, since a flatter band nearby can outweigh that state.", "The rest of the states lies in shells that aren't named, such as most elements' outer s, or in no orbital, as between the atoms.", "The remaining notes are on the crystal's structure and ground state.", "In a crystal of molecules, the gap in r²SCAN+rVV10 was typically 35 to 45% narrower than by G₀W₀ in our tests."], "caution": "Some of these results are doubtful; see the notes after them.", "values": {"filled_shells": {"C 2p": {"electrons_per_atom": 2.8, "centre_eV": -5.08, "lower_mark_eV": -9.5, "upper_mark_eV": -1.2}, "H 1s": {"electrons_per_atom": 0.7, "centre_eV": -5.92, "lower_mark_eV": -9.8, "upper_mark_eV": -3.5}, "N 2p": {"electrons_per_atom": 3.7, "centre_eV": -5.1, "lower_mark_eV": -10.3, "upper_mark_eV": -0.9}}, "shares_within_0.3_eV_of_the_valence_band_top_percent": {"C 2p": 76, "N 2p": 22, "H 1s": 1, "the rest": 1}, "shares_within_0.3_eV_of_the_conduction_band_bottom_percent": {"C 2p": 80, "N 2p": 12, "H 1s": 3, "the rest": 5}, "shares_of_the_highest_filled_state_percent": {"C 2p": 71, "N 2p": 28, "the rest": 1}, "shares_of_the_lowest_empty_state_percent": {"C 2p": 83, "N 2p": 10, "H 1s": 2, "the rest": 5}}, "structure": {"cell": {"a": 4.565, "b": 12.574, "c": 11.991, "alpha": 100.93, "beta": 91.66, "gamma": 95.74}, "sites": [["C", "2i", -0.0344, 0.2972, 0.0282], ["C", "2i", 0.0183, 0.0489, 0.697], ["C", "2i", 0.055, 0.6071, 0.745], ["C", "2i", 0.0717, 0.9573, 0.745], ["C", "2i", 0.0686, 0.2947, 0.2259], ["C", "2i", 0.08, 0.2475, 0.1112], ["C", "2i", 0.1648, 0.6069, 0.9415], ["C", "2i", 0.1277, 0.1323, 0.3159], ["C", "2i", 0.1768, 0.5577, 0.8273], ["C", "2i", 0.1778, 0.1503, 0.7342], ["C", "2i", 0.2491, 0.6826, 0.4333], ["C", "2i", 0.1925, 0.2427, 0.3142], ["C", "2i", 0.2939, 0.9691, 0.8304], ["C", "2i", 0.2857, 0.0898, 0.3988], ["C", "2i", 0.3235, 0.4556, 0.7946], ["C", "2i", 0.3942, 0.1597, 0.8201], ["C", "2i", 0.4682, 0.7467, 0.5223], ["C", "2i", 0.3912, 0.303, 0.3996], ["C", "2i", 0.4533, 0.0701, 0.8676], ["H", "2i", -0.021, 0.26, 0.9395], ["H", "2i", 0.0276, 0.7046, 0.4524], ["H", "2i", 0.0628, 0.5702, 0.6558], ["H", "2i", 0.1364, 0.2192, 0.6961], ["H", "2i", 0.2481, 0.5952, 0.4291], ["H", "2i", 0.1807, 0.1724, 0.0869], ["H", "2i", 0.2578, 0.5691, 0.0067], ["H", "2i", 0.2984, 0.7006, 0.3497], ["H", "2i", 0.2546, 0.3962, 0.8471], ["H", "2i", 0.2955, 0.9311, 0.4341], ["H", "2i", 0.3441, 0.8997, 0.8661], ["H", "2i", 0.2732, 0.4181, 0.7055], ["H", "2i", 0.3705, 0.9206, 0.0676], ["H", "2i", 0.4789, 0.7621, 0.1491], ["H", "2i", 0.4455, 0.3894, 0.4024], ["H", "2i", 0.4367, 0.5264, 0.1934], ["N", "2i", 0.1995, 0.9813, 0.3882], ["N", "2i", 0.5156, 0.854, 0.5233]], "relaxed_in": "r²SCAN+rVV10", "starting_structure": "a measured one from the Crystallography Open Database"}, "ground_state": {"method": "r²SCAN+rVV10", "program": "our DFT code", "energy_above_hull_meV_per_atom": 135, "magnetic_order": "none"}, "notes_on_the_results": {"notes": ["What a shell has below the lowest energy that is counted, as in the 2s bands of N, O and F, is left out, so its count can be short. That limit may run through a band here, so the marks and centres of N 2p may depend on it.", "The remaining notes are on the crystal's structure and ground state.", "Its volume ends 8% smaller than in the measured structure from which it began. The calculation leaves out thermal and zero-point expansion."]}, "run_times": {"this_property": ["Our DFT code, r²SCAN+rVV10 single point with density of states (74 atoms, 54 k-points, 300-point k-mesh for the density of states): 4.8 min on 16 vCPUs (Intel Xeon)."]}}